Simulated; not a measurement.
{"formula": "PdGa3", "space_group": "Cmcm", "property": "orbital make-up of the electronic states", "method": {"name": "r²SCAN, with Löwdin's projections of the states", "program": "our DFT code", "known_error": "In our tests on 61 crystals, our DFT code and VASP agreed within 0.05 eV on a centre and 1 point on a share nine times in ten, but another choice of orbitals often changes a share by 10 to 60% of itself, and typically moves a centre by 0.1 eV, or by 0.3 for an early metal's d and 0.7 for a metal's p."}, "notes": ["Our DFT code projects the states on free atoms' orbitals, made orthogonal by Löwdin's method, and our own script averages over energy, so counts and shares are approximate.", "A shell's centre is the mean energy of the middle 80% of its filled states, over all its element's atoms, and its marks are the means around their 10% and 90% points. Its count includes its share of the bonds, so a formally empty shell has one too.", "Energies are from the Fermi level, and states are counted down to −12 eV, or −17 for Ga 4s and Ga 4p. A shell may have gaps between its marks, so its centre is a mean and needn't be a level. Weight in a distant band can pull a mark far out, and the centre too.", "Densities of states are of both spins, and are converged to about 5%, except beside narrow peaks and in dips. Those at the Fermi level are averaged over about 0.1 eV, so beside a steep edge they take in its tail.", "The rest of the states lies in shells that aren't named, such as most elements' outer s, or in no orbital, as between the atoms. Most metals' empty p shells aren't projected on, so their neighbours' counts and shares take in part of that weight."], "structure": {"cell": {"a": 3.763, "b": 8.742, "c": 8.091}, "sites": [["Pd", "4c", 0, 0.2062, 0.25], ["Ga", "4c", 0, 0.9184, 0.25], ["Ga", "8f", 0, 0.3604, 0.537]], "relaxed_in": "r²SCAN", "starting_structure": "a calculated one from the Alexandria database"}, "values": {"filled_shells": {"Pd 4d": {"electrons_per_atom": 9.2, "centre_eV": -4.17, "lower_mark_eV": -5.9, "upper_mark_eV": -2.6}, "Ga 4s": {"electrons_per_atom": 1.1, "centre_eV": -6.19, "lower_mark_eV": -9.9, "upper_mark_eV": -1.6}, "Ga 4p": {"electrons_per_atom": 1.9, "centre_eV": -4.09, "lower_mark_eV": -8.9, "upper_mark_eV": -0.7}}, "states_at_the_fermi_level_per_eV_per_atom": 0.24, "mean_states_per_eV_per_atom_in_ranges_from_the_fermi_level": {"−1.5 to 0 eV": 0.31, "−0.3 to 0 eV": 0.26, "0 to 0.3 eV": 0.23, "0 to 1.5 eV": 0.32}, "shares_at_the_fermi_level_percent": {"Ga 4p": 64, "Ga 4s": 20, "Pd 4d": 12, "the rest": 5}, "states_at_the_fermi_level_per_eV_per_atom_of_its_element": {"Pd 4d": 0.12, "Ga 4s": 0.063, "Ga 4p": 0.2}}, "ground_state": {"method": "r²SCAN", "program": "our DFT code", "energy_above_hull_meV_per_atom": 31, "magnetic_order": "none"}, "notes_on_the_results": {"notes": ["Within 1.5 eV of the Fermi level the density of states, per eV and atom and averaged over about 0.1 eV, is highest (0.39) at +0.70 eV. Within 1.5 eV of the Fermi level it is lowest (0.23) at +0.25 eV."]}, "run_times": {"this_property": ["Our DFT code, r²SCAN single point with density of states (8 atoms, 500 k-points, 2,888-point k-mesh for the density of states): 26 s on 16 vCPUs (AMD EPYC)."]}}